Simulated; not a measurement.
{"formula": "Ac2CuUS6", "space_group": "C2/m", "property": "refractive index and optical absorption", "method": {"name": "r²SCAN by independent particles, moved to HSE06's gap, without excitons, local fields, phonons or spin–orbit coupling", "program": "dft", "known_error": "We have no test on magnets, and in our tests on 54 other crystals with direct gaps over 1.2 eV, it missed the refractive index measured below the gap by 3% on average."}, "notes": ["In a magnet one shift for all transitions is crude, and those within an ion's own shell, which colour many such crystals, are missing. With uranium, spin–orbit coupling could lower the edge by anything from almost nothing to about 1.2 eV, and no value from this spectrum is corrected for that. If p, d or f levels of uranium form a band edge, spin–orbit coupling mixes them, which can brighten a weak or forbidden transition, though not one that parity forbids, and can shrink the spread between polarisations. r²SCAN misplaces the f levels of uranium, so the transitions from or to them are unreliable.", "Spin–orbit coupling, which is left out, splits a partly filled f shell, and may change the gap and this spectrum markedly.", "The onsets share the error of HSE06's gap. We have no test on such magnets, and in our tests on four magnetic dioxides of actinides HSE06 missed the measured gap by 0.3 eV on average.", "The remaining notes are on the crystal's structure and ground state.", "A partly filled 5f shell has several states in r²SCAN, and a calculation can end in one that is up to 0.1 eV per atom above the lowest, with another gap and another ranking of the magnetic orders.", "The ground state's moments on uranium are the spins alone, without the orbital moments that spin–orbit coupling brings. The real moments on uranium, and their order, may be quite different, or they may vanish.", "r²SCAN puts the filled 5f levels of uranium too high and the empty ones too low, so the real gap may be much wider than r²SCAN's.", "r²SCAN can choose the wrong magnetic order, or give one to a crystal that really has none."], "values": {"refractive_index_at_long_wavelengths": 2.86, "electronic_permittivity": 8.16, "refractive_index_at_589_nm": 2.47, "refractive_index_at_589_nm_by_polarisation": {"at 10° from c": 2.01, "nearly perpendicular to the ac plane": 2.65, "nearly perpendicular to the bc plane": 3.43}, "birefringence_at_long_wavelengths": 0.218, "birefringence_at_589_nm": 1.423, "abbe_number": null, "onset_of_direct_absorption_at_1_per_μm_eV": 1.84, "onset_above_band_gap_eV": 0.07, "onset_of_direct_absorption_at_10_per_μm_eV": 1.91, "direct_absorption_at_589_nm_per_μm": 36, "efficiency_of_an_ideal_solar_cell_0.5_μm_thick_by_direct_absorption_percent": 25.4}, "structure": {"cell": {"a": 12.024, "b": 6.797, "c": 7.08, "beta": 123.31}, "sites": [["Cu", "2a", 0, 0, 0], ["Ac", "4i", 0.2614, 0, 0.7839], ["U", "2d", 0, 0.5, 0.5], ["S", "4i", 0.249, 0, 0.3534], ["S", "8j", 0.056, 0.2425, 0.8132]], "relaxed_in": "r²SCAN", "starting_structure": "a calculated one from the Alexandria database"}, "ground_state": {"method": "r²SCAN", "program": "dft", "energy_above_hull_meV_per_atom": 101, "magnetic_order": "antiferromagnetic"}, "notes_on_the_results": {"notes": ["Every transition is moved up by 0.81 eV, which makes the least direct gap 1.79 eV, as in HSE06. That is also its band gap, to within 0.02 eV.", "The transition across r²SCAN's least direct gap is forbidden or nearly so: its Kane energy 2|p|²/m is under 0.01 eV. The first transition at that point whose mean Kane energy is 1 eV or more lies 2.85 eV higher.", "Some polarisation reaches 1 per μm at 1.82 eV, and at 1.91 eV all of them do, a spread of 0.08 eV. The first polarisation lies at 45° from b and the last at 23° from a, 82° apart.", "Up to 9 eV, the mean ε₂, smoothed by 0.1 eV, has peaks of 9.7 at 2.0 eV, 3.3 at 3.1 eV, 5.8 at 4.1 eV and 9.0 at 6.0 eV.", "Light of 589 nm lies above the direct gap, so the index there is the real part of a complex one, which we haven't tested and which can change fast with the wavelength. The mean index doesn't rise from 656 nm to 486, where it is 4.35 and 2.63, so it has no Abbe number.", "Sunlight (AM1.5G) offers 20.2 mA/cm² above the band gap of 1.78 eV, of which a film 500 nm thick on a mirror, with no reflection at its front, absorbs 18.7. With only the radiative loss of a perfect absorber with that gap, a film's efficiency would be 25.4%."]}, "run_times": {"this_property": ["HSE06 single point with band energies, 2 runs (20 atoms, 8 k-points, bands at 7 k-points, spin-polarised): 8.8 to 10 min each on 32 vCPUs.", "PBEsol+U single point, 2 runs (20 atoms, 8 k-points, spin-polarised): 42 s to 4.1 min each on 4 vCPUs (AMD EPYC).", "PBEsol+U search for the lowest filling of the orbitals (20 atoms, 8 k-points, spin-polarised, light settings): 2.0 min on 4 vCPUs (Intel Xeon).", "r²SCAN single point with independent-particle optics, 2 runs (20 atoms, 90 k-points, spin-polarised): 3.3 min (1 k-point for the optics, 102 empty bands) and 59 min (161 empty bands, k·p interpolation between the k-points) on 16 vCPUs (Intel Xeon).", "Together these used 27 vCPU-hours."]}}